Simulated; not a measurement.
{"formula": "CCl2F2", "space_group": "Fdd2", "property": "relaxed structure and formation energy", "method": {"name": "r²SCAN+rVV10", "program": "dft", "known_error": "On crystals of molecules or chains in our tests, it missed measured formation enthalpies by 0.07 eV per atom and volumes by 3% on average; but in 131 F-rich crystals, r²SCAN+rVV10, mostly without a U, made every volume smaller than the measured one, by 6% on average. Its competing phases and elements may have used any of our builds. Put on one zero, their energies agreed within 0.13 meV per atom in nine of ten, but about one magnetic run in fifty ended in another state."}, "notes": ["A learned potential took the relaxation's first steps, and DFT finished it. No distortion of lower symmetry was looked for, except any that an order of spins or orbitals brings, so the crystal may be unstable against one.", "The hull is built from a list of measured and predicted phases of these elements, in the same method. Most of those were relaxed by a learned potential and then loosely by DFT, which in a few left the potential's cell as it was.", "The cohesive energy is relative to free atoms, and not to free molecules.", "The formation energy is relative to graphite, Cl₂ molecules and F₂ molecules.", "In a crystal of molecules, the gap in r²SCAN+rVV10 was typically 35 to 45% narrower than by G₀W₀ in our tests."], "structure": {"cell": {"a": 10.112, "b": 14.716, "c": 5.047}, "sites": [["C", "8a", 0, 0, 0], ["Cl", "16b", 0.1151, 0.215, 0.4459], ["F", "16b", 0.0379, 0.0684, 0.8438]], "relaxed_in": "r²SCAN+rVV10", "before_relaxation": {"source": "a calculated one from the Materials Project", "space_group": "Fdd2", "cell": {"a": 10.252, "b": 15.181, "c": 5.141}, "sites": [["C", "8a", 0, 0, 0], ["Cl", "16b", 0.1189, 0.2132, 0.4389], ["F", "16b", 0.0408, 0.0659, 0.8431]]}}, "values": {"formation_energy_eV_per_atom": -1.146, "energy_above_hull_meV_per_atom": 29, "cohesive_energy_eV_per_atom": 3.57, "band_gap_eV": 5.98, "gap_is_direct": true, "least_direct_gap_eV": 5.98, "density_g_per_cm3": 2.14, "volume_Å3_per_atom": 18.78, "magnetic_order": "none", "dimensions_of_bonding": 0, "is_polar": true, "nearest_neighbours_Å": {"C–F": 1.34, "C–Cl": 1.76}, "neighbours": {"C": "2 F at 1.34 Å (108° apart) and 2 Cl at 1.76 Å", "Cl": "1 C at 1.76 Å", "F": "1 C at 1.34 Å"}, "lowest_mixture_of_other_formulas": [{"formula": "CCl4", "space_group": "C2/c", "share_of_atoms": 0.5, "formation_energy_eV_per_atom": -0.313, "structure_is_from": "the Materials Project"}, {"formula": "CF4", "space_group": "C2/c", "share_of_atoms": 0.5, "formation_energy_eV_per_atom": -2.036, "structure_is_from": "the Materials Project"}], "energy_above_that_mixture_meV_per_atom": 29}, "notes_on_the_results": {"notes": ["The strongest bonds, judged by their lengths, form separate CCl₂F₂ groups, and the shortest contact between those is Cl–F at 3.05 Å.", "No other structure of this formula was found to lie lower.", "No moments survive from a start with parallel spins.", "The band gap is direct, at a point near k = (1, 1, 0.28). The valence bands are as high at a point near k = (1, 0.91, 0.15), to within 0.01 eV. Here k is in the reciprocal axes of the conventional cell."]}, "run_times": {"relaxation_and_ground_state": ["r²SCAN+rVV10 single point (10 atoms, 75 k-points, spin-polarised): 7 s on 4 vCPUs (AMD EPYC 9R45).", "r²SCAN+rVV10 relaxation, 2 runs (10 atoms): 11 s (240 k-points, 2 steps) and 66 s (75 k-points, 10 steps) on 4 vCPUs.", "r²SCAN+rVV10 single point with band energies, 2 runs (10 atoms, 75 k-points): 13 s (bands at 19 k-points) and 15 s (bands at 58 k-points) on 4 vCPUs.", "Together these used 7.5 vCPU-minutes."]}}